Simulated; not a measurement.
{"formula": "Zr3Rh2Zn", "space_group": "P4/mmm", "property": "optical response and colour of a metal", "method": {"name": "r²SCAN", "program": "dft", "known_error": "In our tests on 21 metals, its reflectance near 633 nm missed the measured one by 4 percentage points in the median, but by 19 to 28 in copper, TiN and AuAl₂, and in an earlier test by 38 in VN."}, "notes": ["The spectrum is that of independent particles, without local fields or spin–orbit coupling. The free electrons' damping isn't calculated, but taken as 0.1 eV. The transitions between bands are smeared by 0.1 eV, and their lifetimes, which would smooth peaks and dips, are left out.", "A reflectance is a flat surface's at normal incidence, and the colour is that of its mirror reflection in daylight. They and ε are means over polarisations. The film is free-standing and has that mean ε, and the sunlight is AM1.5G. The sphere is far smaller than the wavelength, and a value for a range is a mean over photon energy. The dip is the lowest clear local minimum from 390 to 750 nm, and its place is only rough.", "The lowest plasmon is taken as the first energy at which ε₁ rises through zero with an ε₂ under 2, or under 5 if that zero is sharp. The strongest peak of energy loss can lie far higher. Over 8 eV ε₁ often grazes zero, so the plasmon can be many eV wide, and another zero could have counted. Its energy hasn't been tested against measurement."], "structure": {"cell": {"a": 3.36, "c": 9.491}, "sites": [["Zr", "1a", 0, 0, 0], ["Zr", "2g", 0, 0, 0.3283], ["Rh", "2h", 0.5, 0.5, 0.1658], ["Zn", "1d", 0.5, 0.5, 0.5]], "relaxed_in": "r²SCAN", "starting_structure": "a calculated one from the Alexandria database"}, "values": {"unscreened_plasma_energy_of_free_electrons_eV": 4.59, "least_unscreened_plasma_energy_over_polarisations_eV": 3.39, "polarisation_of_plasmon_and_onset": "across c", "lowest_plasmon_eV": 12.3, "interband_onset_eV": null, "reflectance_percent": {"450 nm": 41, "550 nm": 55, "633 nm": 61, "650 nm": 61}, "permittivity_at_633_nm": {"ε1": -7.1, "ε2": 20}, "dip_in_reflectance": {"wavelength_nm": 400, "reflectance_percent": 36}, "interband_ε2": {"0.5 eV": 55, "0.75 eV": 57, "1 eV": 42, "1.25 eV": 34, "1.5 eV": 27, "2 eV": 19, "3 eV": 9.5, "5 eV": 11}, "plasmonic_quality_−ε1/ε2_at_633_nm": 0.36, "colour_CIELAB": {"L*": 80, "a*": -1, "b*": 14, "C*": 14}, "sunlight_absorbed_by_an_opaque_piece_percent": 39, "daylight_through_a_10_nm_film_percent": 28, "width_of_hyperbolic_range_eV": 0.0, "absorption_of_a_small_sphere_in_water_um2_per_um3": {"400 to 700 nm": 19, "700 to 1350 nm": 4.6}, "mean_interband_ε2_from_800_to_2500_nm": 43}, "ground_state": {"method": "r²SCAN", "program": "dft", "energy_above_hull_meV_per_atom": 48, "magnetic_order": "none"}, "notes_on_the_results": {"notes": ["The free electrons' plasma energy is 4.59 eV (5.1 across c and 3.4 along c). The plasmon is given for light polarised across c, where the crystal conducts best. That polarisation's ε₁ first rises through zero at 2.69 eV, but with an ε₂ of 9.4 that is too damped to count as a plasmon. The lowest zero that is sharp, or has little loss, is the plasmon at 12.30 eV.", "Up to 8 eV, the mean ε₂ of the transitions between bands has a local peak of 17 at 3.9 eV. For light polarised across c, the ε₂ of the transitions between bands is already over 1 at 0.3 eV, the lowest energy that is looked at, so no onset is given. A clear window, in which it stays under 1 just above the plasmon, is looked for only where the plasmon lies under 5 eV.", "At 633 nm, depending on the polarisation, it reflects 60% across c and 64% along c, a contrast of 4 points.", "Between 0.5 and 5 eV, a small sphere of it in water absorbs with its most prominent peak at 2.65 eV, where its cross-section for each volume is 27 μm² per μm³ and ε is −0.66 + 9.5i for the polarisation that absorbs most. By 5 eV that cross-section has risen further, to 49. The sphere's plasmon needs ε₁ near −3.5 and a small ε₂.", "From 0.43 eV to 0.79 eV, ε₁ is negative for one polarisation and positive for another, and that is the widest of several such stretches. But to count as hyperbolic it has to be larger in size than ε₂ in both, and no such range is 0.05 eV wide. Within that stretch it comes nearest at 0.48 eV, where ε is −93 + 64i across c and 8.1 + 92i along c."]}, "run_times": {"this_property": ["r²SCAN single point with independent-particle optics (6 atoms, 588 k-points, 147-point k-mesh for the optics, 101 bands, k·p interpolation between the k-points): 57 s on 4 vCPUs (AMD EPYC)."]}}